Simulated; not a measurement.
{"material": "amorphous Ga₉Se₈₂S₉", "nominal_atomic_percent": {"Ga": 9.0, "S": 9.0, "Se": 82.0}, "how_its_cells_were_made": "A learned potential (a NEP) cooled 6 melts of about 100 atoms (starting temperature 1200 K) at 0.7 K/ps, under 0.3 GPa, and another, PET-MAD, annealed them. VASP, in r²SCAN+rVV10 without spin, then relaxed each glass's atoms and volume at 0 K. The melts were cooled under a load, which was chosen to bring six trial glasses near their measured densities. So fast a quench leaves more disorder than a real glass has, and the composition may really crystallise or unmix.", "cell": "Number 4 of 6. One cell's values scatter about the glass's.", "atoms_in_the_cell": {"Ga": 10, "S": 9, "Se": 84}, "structure": {"method": "A learned potential's quench, last relaxed in r²SCAN+rVV10 by our DFT code.", "cubic_cell_side_angstrom": 14.482, "positions_angstrom": {"Ga": [[3.69, 8.55, 10.3], [11.37, 8.06, 9.49], [0.06, 9.41, 11.08], [13.76, 13.29, 11.3], [7.78, 4.95, 7.19], [0.22, 8.16, 8.14], [8.1, 8.22, 7.84], [11.7, 10.43, 12.6], [10.94, 10.21, 6.52], [9.52, 11.23, 9.58]], "S": [[11.38, 10.26, 8.75], [7.48, 10.07, 9.3], [9.48, 7.48, 13.17], [0.26, 10.2, 9.01], [13.45, 3.15, 3.42], [8.12, 4.0, 9.25], [12.8, 10.08, 5.25], [6.89, 13.68, 1.63], [13.19, 12.97, 9.1]], "Se": [[6.53, 12.77, 4.97], [10.4, 8.05, 0.63], [0.42, 2.97, 8.96], [6.37, 3.15, 6.25], [12.4, 8.28, 11.7], [14.16, 4.04, 1.44], [13.01, 4.95, 12.2], [2.78, 13.85, 8.66], [1.06, 13.13, 2.34], [11.99, 14.43, 12.53], [13.49, 12.1, 1.78], [4.88, 0.49, 8.54], [3.08, 11.13, 12.73], [9.56, 3.83, 12.12], [5.62, 4.75, 3.54], [6.89, 13.38, 11.52], [7.63, 1.29, 6.87], [1.78, 4.33, 10.38], [5.63, 11.05, 6.24], [9.2, 13.22, 8.15], [7.94, 1.02, 11.78], [0.32, 4.32, 7.06], [12.11, 0.38, 8.77], [7.31, 8.9, 2.38], [1.93, 11.73, 4.02], [10.57, 3.04, 14.04], [10.03, 11.92, 11.77], [12.67, 5.84, 1.23], [7.87, 1.1, 1.1], [10.98, 10.32, 0.42], [4.57, 2.81, 8.79], [9.07, 9.01, 5.82], [7.58, 6.49, 13.62], [1.57, 7.87, 4.0], [3.83, 0.88, 1.73], [6.78, 1.83, 13.64], [4.64, 14.06, 11.47], [12.42, 0.19, 6.46], [9.05, 6.12, 4.09], [11.27, 2.18, 5.76], [1.92, 3.59, 5.51], [1.28, 0.09, 11.4], [5.0, 4.76, 0.01], [9.17, 7.33, 9.78], [2.41, 2.76, 1.72], [0.6, 2.03, 4.27], [3.99, 13.13, 13.58], [4.05, 10.32, 1.52], [10.23, 12.62, 6.2], [0.84, 8.53, 1.81], [4.91, 10.36, 11.58], [5.49, 6.93, 10.72], [3.56, 9.2, 8.02], [1.8, 7.86, 11.6], [5.19, 9.34, 3.32], [2.87, 3.82, 14.16], [7.85, 4.47, 2.92], [5.68, 7.79, 12.9], [8.6, 10.8, 2.85], [4.76, 6.18, 1.86], [12.46, 8.31, 3.97], [0.75, 12.34, 5.94], [8.36, 12.11, 0.91], [5.0, 1.44, 3.75], [4.55, 14.14, 5.12], [13.41, 1.35, 13.84], [14.1, 6.74, 4.58], [9.88, 5.01, 5.99], [14.05, 11.27, 12.62], [6.3, 6.8, 7.27], [9.86, 1.16, 4.13], [11.41, 4.37, 10.63], [11.93, 12.83, 3.32], [14.45, 3.12, 12.33], [5.95, 11.58, 8.52], [2.79, 8.55, 0.56], [1.5, 14.41, 6.76], [3.61, 2.99, 10.97], [12.82, 6.81, 8.1], [2.28, 7.31, 7.37], [11.13, 0.42, 2.35], [9.06, 2.14, 8.65], [10.59, 4.72, 1.22], [1.06, 0.2, 13.74]]}}, "density": {"method": "The volume that VASP's r²SCAN+rVV10 gave after the learned potential's quench.", "known_error": "It was about 4% under the measured density in 32 chalcogenide glasses and films.", "g_per_cm3": 4.17}, "thermal_conductivity": {"method": "Calculated by the harmonic theory of Allen and Feldman, in r²SCAN+rVV10 without spin, by our plane-wave PAW DFT code. That relaxed the cell's atoms again at its volume, to 0.003 eV/Å, and found its force constants by perturbation theory, at 420 eV and Γ. They were interpolated to 4×4×4 wavevectors. The long-ranged forces of the Born charges are left out in this cell, where the filled and empty levels at that k-point, which may be a defect's, lie within 0.5 eV, and the levels there are smeared by 0.05 eV. A mode's diffusivity sums its couplings to the others by the heat flux, and we gave that sum's delta function a Gaussian's standard deviation of 0.37 meV, which is four spacings of the lower half of the modes. The modes have Bose–Einstein statistics, and the structure is frozen at every temperature. Anharmonicity, the long free paths of sound waves, any electrons' heat and a film's interfaces are left out.", "known_error": "It usually reads low, and it failed its check on changes. For about 35 chalcogenide glasses and films at room temperature, it gave a median of about 0.75 of the measured value, and 0.6 to 1.15 for eight in ten. Most bulk selenides read about 0.7, as did Ge₂Sb₂Te₅, the best-measured film, while one laboratory's films and two Te-rich glasses mostly read high. It followed the changes among bulk Ge–Ga–Se glasses, but among like tellurides it did worse than assuming none. Other temperatures are unchecked, and many such glasses soften or crystallise below 600 K.", "at_300_k_w_per_m_k": 0.143, "along_x_y_and_z_at_300_k_w_per_m_k": [0.156, 0.134, 0.139], "by_temperature_w_per_m_k": {"100 K": 0.133, "150 K": 0.139, "200 K": 0.141, "250 K": 0.142, "300 K": 0.143, "400 K": 0.144, "500 K": 0.144, "600 K": 0.144}}, "run_times": ["r²SCAN+rVV10 relaxation, perturbation theory and Allen–Feldman sums in our DFT code (103 atoms): 3,349 s on 16 vCPUs (AMD EPYC)."]}